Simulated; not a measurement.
{"material": "amorphous Ge₁₇Te₈₃", "family": "infrared chalcogenide glasses", "design": {"base": "Te", "second": "Ge", "second_percent": 17, "third": null, "third_percent": 0, "fourth": null, "fourth_percent": 0}, "nominal_atomic_percent": {"Ge": 17.0, "Te": 83.0}, "method": "One cell of this glass, which learned potentials quenched from the melt and DFT then relaxed. One cell's values scatter about the glass's. The melts were cooled under a load, which was chosen to bring six trial glasses near their measured densities. So fast a quench leaves more disorder than a real glass has, and the composition may really crystallise or unmix. VASP then calculated the cells in r²SCAN+rVV10 at one k-point, without spin. A cell counts as relaxed if no force is over 0.15 eV/Å. A learned potential proposes how the ions follow a strain or a field, and directions in which it slides are pinned. That can leave one cell's modulus a fifth too high. The moduli are Voigt's averages, an upper bound. Neighbours are counted within 0.4 Å of the sum of their covalent radii but not across four-membered rings, and their means are over the atoms. The mean bond length averages each kind of bond's median. The formation energy is from the elements' crystals and molecules, whose runs had their own cutoff and k-meshes, with no correction. The electrons' responses are plain r²SCAN's. The spectrum is of independent electrons on a finer mesh, with the empty bands raised by HSE06's shift. Tauc's line is fitted where α is 100,000 to 400,000 per cm. The index is at 1550 nm, from that spectrum alone. The index leaves out the defects' absorption, below the Tauc gap or under 0.25 eV in r²SCAN. A nearly gapless cell's index can be a fifth from the others'.", "check_against_measurements": {"summary": "Against measurements on chalcogenide films and glasses, this method's mean error, and its root-mean-square error in a change, were: density 3% low and 4% (32 cases, and 1 with no value); Young's modulus 14% low and 20% (32 cases); index 7% high and 11% (18 cases); dielectric constant κ 4% high and 24% (8 cases, and 2 with no value); Tauc gap 22% low and 29% (27 cases). Over amorphous materials of all sorts, they were 1% high and 2% for 50 bond lengths, and 1% high and 13% for 53 coordination numbers. Between like materials the Tauc gap did no better than predicting no change. There were too few cases to judge dielectric constant κ. No formation energy or thermal conductivity was compared.", "properties": {"density": {"bar": "met", "least_change_taken_as_resolved": "10%"}, "Young's modulus": {"bar": "missed, with an error in a change of 20%, against a bar of 13% and 44% for predicting no change", "least_change_taken_as_resolved": "22%"}, "refractive index": {"bar": "missed, with an error in a change of 11%, against a bar of 3.5% and 22% for predicting no change", "least_change_taken_as_resolved": "13%"}, "mean bond length": {"bar": "missed, with an error in a change of 2.7% among films, against a bar of 2% and 22% for predicting no change", "least_change_taken_as_resolved": "4%"}, "mean coordination number": {"bar": "missed, with an error in a change of 13% (15% among films), against a bar of 10% and 69% for predicting no change", "least_change_taken_as_resolved": "17%"}}, "failed": {"Tauc gap, between like materials": "an error in a change of 29%, against a bar of 9% and 24% for predicting no change"}}, "atoms_in_the_cell": {"Ge": 17, "Te": 83}, "density_g_per_cm3": 5.333, "youngs_modulus_gpa": 16.957, "mean_coordination": 2.48, "mean_bond_length_angstrom": 2.731, "formation_energy_ev_per_atom": 0.088, "refractive_index": 4.358, "tauc_gap_ev": 0.736, "bulk_modulus_gpa": 15.001, "shear_modulus_gpa": 6.464, "electronic_dielectric_constant": 15.997, "hse06_gap_between_levels_at_gamma_ev": 0.94, "failures": [], "structure_from_the_learned_potential": {"cubic_cell_side_angstrom": 15.038, "positions_angstrom": {"Ge": [[9.852, 9.591, 13.761], [13.735, 8.709, 14.69], [7.021, 1.839, 4.124], [9.436, 9.598, 4.912], [2.274, 7.403, 14.989], [14.878, 5.294, 4.605], [0.8, 11.966, 14.683], [2.218, 0.393, 13.109], [7.652, 7.941, 1.604], [11.487, 9.873, 2.009], [3.424, 4.181, 5.007], [9.661, 7.692, 10.271], [5.881, 13.393, 3.985], [1.71, 6.133, 2.035], [5.106, 5.374, 1.204], [13.981, 1.758, 14.074], [12.567, 11.089, 7.838]], "Te": [[6.398, 10.82, 10.712], [14.949, 14.116, 6.573], [14.466, 15.031, 2.409], [7.239, 3.893, 1.13], [2.975, 13.341, 1.794], [14.269, 9.151, 2.178], [2.748, 6.101, 11.031], [0.397, 13.968, 11.971], [8.434, 13.55, 2.885], [11.152, 1.766, 11.255], [8.187, 13.994, 11.953], [11.442, 3.592, 3.404], [6.523, 4.379, 4.492], [0.806, 2.977, 5.227], [6.744, 0.521, 6.407], [11.209, 1.781, 7.125], [5.497, 1.846, 10.578], [13.707, 1.909, 10.142], [7.231, 4.738, 13.143], [11.315, 7.726, 14.892], [2.581, 9.938, 0.336], [13.869, 9.448, 9.424], [4.457, 10.311, 12.712], [9.373, 1.187, 3.06], [10.439, 0.785, 14.921], [12.063, 3.028, 0.279], [9.309, 5.992, 2.345], [12.879, 14.537, 13.419], [11.376, 11.937, 4.291], [7.68, 1.861, 12.489], [14.765, 3.448, 12.202], [5.237, 11.709, 1.981], [1.213, 1.414, 0.27], [3.108, 1.774, 8.422], [2.029, 14.295, 8.896], [12.953, 6.218, 6.106], [7.865, 7.861, 6.219], [3.883, 1.407, 5.741], [12.818, 14.52, 4.539], [11.036, 7.778, 3.752], [8.167, 13.354, 14.8], [14.472, 12.045, 2.004], [7.035, 7.75, 10.065], [0.12, 6.105, 10.218], [12.918, 13.66, 8.389], [4.342, 14.056, 13.813], [6.555, 11.663, 6.168], [0.197, 8.515, 7.197], [0.768, 4.386, 8.013], [5.254, 7.551, 2.623], [8.303, 10.241, 2.554], [13.415, 10.354, 5.491], [2.398, 10.64, 4.608], [2.948, 2.546, 11.74], [13.867, 10.783, 13.226], [3.125, 3.916, 2.016], [13.002, 4.302, 8.171], [9.968, 10.723, 7.966], [3.371, 8.253, 9.39], [10.611, 11.978, 14.62], [10.627, 7.629, 7.852], [10.419, 9.977, 11.271], [3.983, 5.166, 7.622], [4.997, 0.848, 2.716], [7.448, 8.616, 14.082], [2.178, 10.641, 7.369], [9.885, 3.743, 5.774], [9.481, 13.438, 8.759], [14.27, 5.329, 2.066], [4.397, 6.215, 13.881], [5.486, 9.184, 5.604], [6.597, 4.294, 7.303], [4.318, 12.931, 7.671], [9.529, 14.622, 6.225], [6.338, 5.116, 10.503], [0.097, 6.758, 13.71], [2.254, 10.212, 11.026], [2.007, 6.92, 4.559], [10.725, 5.808, 11.699], [5.847, 13.495, 10.299], [2.859, 13.381, 4.679], [5.819, 1.148, 14.927], [10.049, 3.865, 9.811]]}}, "structure_relaxed_by_dft": {"cubic_cell_side_angstrom": 15.442, "positions_angstrom": {"Ge": [[10.006, 9.666, 13.853], [14.264, 9.21, 14.97], [7.407, 1.749, 4.366], [9.742, 10.016, 4.674], [2.566, 7.463, 0.048], [15.425, 5.384, 4.726], [0.936, 12.407, 14.553], [2.438, 0.364, 13.555], [7.894, 8.147, 1.452], [11.777, 10.22, 1.804], [3.64, 4.133, 5.202], [9.537, 7.897, 10.11], [6.53, 13.479, 3.511], [1.935, 6.282, 2.22], [5.364, 5.374, 1.309], [14.532, 1.769, 14.798], [12.842, 11.376, 7.931]], "Te": [[6.486, 11.139, 10.889], [15.385, 14.678, 7.048], [15.177, 14.649, 2.679], [7.547, 3.974, 1.238], [2.986, 13.465, 2.039], [14.648, 10.208, 1.921], [2.749, 6.116, 11.358], [0.645, 14.245, 12.497], [8.952, 13.807, 2.671], [11.234, 1.948, 11.766], [8.158, 14.523, 12.145], [11.032, 3.764, 4.107], [6.931, 4.332, 4.519], [0.994, 3.179, 5.594], [7.197, 0.645, 6.765], [11.977, 1.524, 7.393], [5.2, 1.917, 10.759], [13.811, 2.185, 10.773], [7.33, 4.928, 13.522], [11.805, 8.18, 15.194], [2.733, 10.011, 0.159], [13.894, 9.441, 9.416], [4.572, 10.56, 12.974], [9.859, 1.208, 3.482], [11.139, 0.594, 0.401], [12.988, 2.555, 1.306], [9.579, 6.296, 2.322], [13.138, 15.085, 14.008], [11.729, 12.335, 4.42], [7.422, 2.037, 12.928], [14.849, 3.614, 12.905], [5.215, 11.788, 1.993], [1.417, 1.161, 0.373], [3.23, 2.257, 8.549], [1.895, 14.946, 9.136], [13.293, 6.254, 5.967], [8.194, 8.238, 6.001], [4.195, 1.394, 6.011], [13.118, 14.814, 4.504], [11.391, 8.155, 3.592], [8.326, 13.713, 14.885], [14.102, 13.058, 0.691], [6.903, 7.998, 10.096], [0.005, 6.29, 10.918], [13.195, 13.988, 8.62], [4.602, 14.49, 14.159], [6.636, 12.641, 6.113], [0.154, 8.801, 7.361], [0.561, 4.752, 8.634], [5.618, 7.575, 2.668], [8.477, 10.512, 2.342], [13.736, 10.701, 5.554], [2.766, 10.82, 5.14], [2.952, 2.568, 12.203], [14.334, 11.138, 13.252], [3.368, 3.976, 2.273], [13.309, 4.496, 8.133], [10.202, 11.182, 8.037], [3.286, 8.288, 9.707], [10.593, 12.175, 14.532], [10.517, 7.909, 7.613], [10.497, 10.054, 11.303], [4.418, 5.075, 8.038], [5.433, 0.462, 3.127], [7.662, 8.61, 14.253], [2.123, 10.914, 7.88], [10.334, 3.672, 6.775], [9.787, 13.748, 9.044], [14.854, 5.525, 2.161], [4.604, 6.054, 14.342], [5.717, 10.059, 5.904], [6.98, 4.588, 7.298], [3.971, 13.514, 7.948], [9.947, 15.076, 6.577], [6.213, 5.444, 10.937], [0.188, 7.057, 14.377], [2.32, 10.259, 11.376], [2.025, 7.081, 4.761], [10.704, 6.075, 11.523], [5.951, 13.79, 10.489], [2.968, 13.555, 4.891], [6.023, 1.144, 15.303], [9.693, 3.733, 10.364]]}}, "run_times": ["melt and quench on a learned NEP in LAMMPS, and an anneal on PET-MAD-S 1.6, 6 runs (100 atoms): 801 to 1,432 s each on 4 vCPUs (AMD EPYC).", "r²SCAN+rVV10 relaxation in VASP, 6 runs (100 atoms): 914 to 2,281 s each on 16 vCPUs (AMD EPYC, Intel Xeon).", "r²SCAN response to a field in VASP (100 atoms): 1,595 s on 16 vCPUs (Intel Xeon).", "r²SCAN+rVV10 force constants in VASP (100 atoms): 561 s on 16 vCPUs (Intel Xeon).", "r²SCAN+rVV10 elastic constants in VASP, 6 runs (100 atoms): 786 to 2,176 s each on 16 vCPUs (AMD EPYC, Intel Xeon).", "HSE06 levels in VASP, 4 runs (100 atoms): 183 to 303 s each on 16 vCPUs (AMD EPYC).", "r²SCAN optical spectrum in VASP, 4 runs (100 atoms): 518 to 971 s each on 16 vCPUs (AMD EPYC).", "r²SCAN response to a field in VASP, with no result, 3 runs: 64 to 188 s each on 16 vCPUs (AMD EPYC, Intel Xeon)."]}